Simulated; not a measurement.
{"formula": "Sr2SiO4", "space_group": "P2_1/c", "property": "surface energy and band edges", "of": {"face": "(0 0 1)", "termination": "Sr, with O at 0.19 Å beneath it as cut"}, "method": {"name": "r²SCAN on a slab, with HSE06 for the band edges that are marked so", "program": "dft", "known_error": "In our tests on ten faces, ionisation energies were on average 0.4 eV off in HSE06 and 0.8 in r²SCAN, and up to 1.1 and 1.7 too low (MgO), and seven faces' affinities 0.3 and 0.4 eV off on average, and up to 0.9 and 1.2; the surface energy is untested."}, "notes": ["The cut breaks 19.9 Sr–O (2.52 to 2.74 Å) bonds per nm², for the two new faces together.", "The slab is bare and stoichiometric. A learned potential (PET-OMat) chose its cut and starting positions, from which r²SCAN relaxed it, with its middle held. A reconstruction may have been missed.", "The remaining notes are on the crystal's structure and ground state.", "The gap in r²SCAN is typically 20 to 30% too narrow, by our tests."], "structure": {"cell": {"a": 5.673, "b": 7.089, "c": 11.01, "beta": 117.85}, "sites": [["Sr", "4e", 0.0296, 0.0003, 0.3026], ["Sr", "4e", 0.3135, 0.1579, 0.0767], ["Si", "4e", 0.3395, 0.7212, 0.0813], ["O", "4e", 0.155, 0.6774, 0.6412], ["O", "4e", 0.2429, 0.6816, 0.4292], ["O", "4e", 0.2909, 0.0042, 0.5698], ["O", "4e", 0.3459, 0.2308, 0.8221]], "relaxed_in": "r²SCAN", "starting_structure": "a calculated one from the Materials Project", "slab": {"atoms": 84, "thickness_A": 29.2, "surface_cell": {"a": 5.67, "b": 7.09, "gamma": 90.0}}}, "values": {"surface_energy_J_per_m2": 0.86, "ionisation_energy_eV": 4.45, "electron_affinity_eV": -0.95, "ionisation_energy_hse06_eV": 5.2, "electron_affinity_hse06_eV": -1.13, "tensile_surface_stress_averaged_over_directions_N_per_m": 0.6, "outer_atoms_move_out_from_slab_middle_A": {"Sr": -0.17}}, "ground_state": {"method": "r²SCAN", "program": "dft", "energy_above_hull_meV_per_atom": 0, "magnetic_order": "none"}, "notes_on_the_results": {"notes": ["The slab's lowest empty level lies 1.5 eV below the crystal's conduction band. It isn't counted as a state of the face, since it is bound by under 0.7 eV, if at all, and so probably spreads into the vacuum."]}, "run_times": {"this_property": ["The learned potential PET-OMat, first guess at the structure, which DFT may not use (28 atoms): 17 s on 4 vCPUs (Intel Xeon).", "The learned potential PET-OMat, screening and relaxations of candidate slabs, 3 runs (at most 128 atoms): from 1.9 min (1 face) to 12 min (14 faces) on 16 vCPUs (Intel Xeon), summing to 16 min.", "r²SCAN relaxation in a fixed cell, 6 runs (cell with vacuum): from 1.8 min (56 atoms, 6 k-points, 6 steps) to 6.9 min (56 atoms, 9 k-points, 6 steps) on 16 vCPUs, summing to 23 min.", "r²SCAN single point, 9 runs (cell with vacuum): from 15 s (56 atoms, 6 k-points) to 77 s (84 atoms, 12 k-points) on 16 vCPUs (AMD EPYC), summing to 5.4 min.", "r²SCAN single point, 3 runs (28 atoms): from 19 s (45 k-points) to 22 s (48 k-points) on 4 vCPUs (AMD EPYC), summing to 63 s.", "r²SCAN single point with band energies, 3 runs (84 atoms, cell with vacuum): from 2.9 min to 3.6 min (both of those: 12 k-points, bands at 22 k-points) on 16 vCPUs, summing to 10 min.", "r²SCAN single point with band energies, 2 runs (28 atoms, bands at 1 k-point): 17 s (18 k-points) and 18 s (24 k-points) on 4 vCPUs (AMD EPYC).", "HSE06 single point, 4 runs: from 53 s (28 atoms, 18 k-points) to 16 min (56 atoms, 4 k-points, cell with vacuum) on 16 vCPUs, summing to 40 min.", "Together these used 25 vCPU-hours.", "These runs were for 3 cuts of its faces together."]}}